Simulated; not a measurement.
{"formula": "RbPdPuS3", "space_group": "P2_1/m", "property": "magnetic ground state among collinear orders", "method": {"name": "r²SCAN+rVV10", "program": "dft", "known_error": "On compounds of Ce, Yb and the actinides in our tests, it told rightly whether a magnet has a net moment or is an antiferromagnet in 29 of 41, and gave moments to 30 of 43 that have no magnetic order."}, "notes": ["The moments are spins alone, and a site's is that within a sphere whose radius is about 0.4 of its atom's shortest bond.", "A label such as S1 counts that element's sites, in the structure's order.", "The values with spin–orbit coupling rest on a further run, with no atom moved and the spins started along c. All the others leave it out. A small change in an actinide's spin doesn't show that the coupling matters little.", "The polarisation is averaged over about 0.1 eV.", "A partly filled 5f shell has several states in r²SCAN, and a calculation can end in one that is up to 0.1 eV per atom above the lowest, with another gap and another ranking of the magnetic orders.", "The moments on plutonium are the spins alone, without the orbital moment, which opposes the spin and is usually as large or larger. The real moments on plutonium, and their order, may be quite different, or they may vanish. With five 5f electrons plutonium's real moment is about 1 μB at most, and with six it is zero, so a larger spin here doesn't mean a larger real moment.", "r²SCAN puts the filled 5f levels of plutonium too high and the empty ones too low, which can close a gap, and then makes its magnetic order and spin polarisation unreliable.", "r²SCAN+rVV10 can give a metal moments that are too large, or that the real one lacks, and can choose the wrong order."], "caution": "Some of these results are doubtful; see the notes after them.", "values": {"magnetic_order": "ferromagnetic", "kind_of_order_is_decided_in_this_method": false, "net_moment_μB_per_formula_unit": 3.97, "magnetisation_T": 0.29, "site_moments_μB": {"Pd": -0.15, "Pu": 4.19, "S1": -0.11, "S2": -0.11, "S3": -0.1}, "spin_polarisation_at_fermi_level_percent": 35, "with_spin_orbit": {"sizes_of_spin_moments_μB": {"Pd": 0.12, "Pu": 3.97}, "net_spin_moment_μB_per_formula_unit": 3.85}, "without_it_on_the_same_k_points": {"sizes_of_spin_moments_μB": {"Pd": 0.15, "Pu": 4.19}, "net_spin_moment_μB_per_formula_unit": 3.97}, "list_of_orders": [{"order": "spins opposed in none of the Pu–Pu pairs at 4.07 Å, all at 7.21 Å and none at 7.38 Å", "energy_meV_per_magnetic_atom": -0.3}, {"order": "parallel spins", "energy_meV_per_magnetic_atom": 0}, {"order": "spins opposed in none of the Pu–Pu pairs at 4.07 Å, all at 7.21 Å and all at 7.38 Å", "energy_meV_per_magnetic_atom": 3.4}, {"order": "spins opposed in none of the Pu–Pu pairs at 4.07 Å, none at 7.21 Å and all at 7.38 Å", "energy_meV_per_magnetic_atom": 3.7}, {"order": "spins opposed in all of the Pu–Pu pairs at 4.07 Å, all at 7.21 Å and none at 7.38 Å", "energy_meV_per_magnetic_atom": 26}]}, "structure": {"cell": {"a": 8.649, "b": 4.099, "c": 9.354, "beta": 108.32}, "sites": [["Rb", "2e", 0.2063, 0.25, 0.2459], ["Pd", "2e", 0.0909, 0.25, 0.5808], ["Pu", "2e", 0.6828, 0.25, 0.151], ["S", "2e", 0.1244, 0.25, 0.8674], ["S", "2e", 0.5307, 0.25, 0.8463], ["S", "2e", 0.7949, 0.25, 0.4554]], "relaxed_in": "r²SCAN+rVV10", "starting_structure": "a calculated one from the Alexandria database"}, "ground_state": {"method": "r²SCAN+rVV10", "program": "dft", "energy_above_hull_meV_per_atom": 93}, "notes_on_the_results": {"notes": ["By their coarse meshes of k-points, the list's energies can be several meV off.", "The magnetic order is undecided, since the lowest states are too close to rank with confidence. One of them has opposed spins and no net moment, and the values are for another.", "No state is clearly lower than this one, of those found from ten collinear starts. The list's distances and energies, per Pu, are from rougher runs with fewer k-points, on the structure relaxed from parallel spins. With the full k-points, and relaxed only where that promised a gain, the best other state lies 0.2 meV per Pu lower. That is so slight that parallel spins are shown by convention. The list leaves out further states, from +11.4 up."]}}